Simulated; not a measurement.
{"formula": "Bi5O7I", "space_group": "Ibca", "property": "effective masses", "method": {"name": "r²SCAN+rVV10 without spin–orbit coupling or phonons, as the bare bands' conductivity masses, averaged over each edge's carriers at 300 K", "program": "The DFT code and BoltzTraP2 26.3.1", "known_error": "Without spin–orbit coupling, masses in compounds of Tl, Pb, Bi, Po or At can be far off, and in our tests on two lead chalcogenides were about four times the measured ones or more."}, "notes": ["A carrier's mass is the harmonic mean over directions.", "The distance to the next band is the least at one k-point, among the states within 0.1 eV of the edge.", "Spin–orbit coupling on its heavy atoms can change the masses markedly.", "Coordinates of k are in the reciprocal axes of the conventional cell.", "The remaining notes are on the crystal's structure and ground state.", "Without spin–orbit coupling, a wide gap in r²SCAN+rVV10 of an oxide of Bi is typically within about 10% of the measured edge of absorption.", "With spin–orbit coupling a gap in r²SCAN+rVV10 is usually too narrow, so it needn't be nearer the real one than the gap without."], "caution": "The crystal's structure or ground state is in some doubt; see the notes after the results.", "values": {"electron_mass_mₑ": 1.0, "electron_masses_by_direction_mₑ": {"along b": 0.77, "along a": 1.1, "along c": 1.3}, "electron_density_of_states_mass_mₑ": 1.4, "effective_density_of_conduction_states_at_300_K_per_cm3": 4e+19, "conduction_bottom_at": "Γ", "distance_to_the_next_conduction_band_eV": 0.0, "hole_mass_mₑ": 1.7, "hole_masses_by_direction_mₑ": {"along a": 1.4, "along b": 1.5, "along c": 2.6}, "hole_density_of_states_mass_mₑ": 2.3, "effective_density_of_valence_states_at_300_K_per_cm3": 8.8e+19, "valence_top_at": "near k = (0.35, 0, 0.04)", "distance_to_the_next_valence_band_eV": 0.02}, "structure": {"cell": {"a": 5.338, "b": 16.272, "c": 22.918}, "sites": [["Bi", "8e", 0, 0.25, 0.2001], ["Bi", "16f", 0.0285, 0.0737, 0.3112], ["Bi", "16f", 0.032, 0.081, 0.56], ["O", "8c", 0.2387, 0, 0.25], ["O", "16f", 0.0687, 0.064, 0.6511], ["O", "16f", 0.0891, 0.0426, 0.4484], ["O", "16f", 0.2238, 0.1702, 0.2548], ["I", "8e", 0, 0.25, 0.4131]], "relaxed_in": "r²SCAN+rVV10", "starting_structure": "a measured one from the Crystallography Open Database"}, "ground_state": {"method": "r²SCAN+rVV10", "program": "dft", "energy_above_hull_meV_per_atom": 0, "magnetic_order": "none"}, "notes_on_the_results": {"notes": ["The remaining notes are on the crystal's structure and ground state.", "The ground state's band edges weren't searched for again with spin–orbit coupling, so its gap with that may be too wide."]}, "run_times": {"this_property": ["r²SCAN+rVV10 single point with band energies, 7 runs (52 atoms, 12 k-points): from 20 s (bands at 1 k-point) to 7.8 min (bands at 320 k-points) on 16 vCPUs, summing to 22 min.", "BoltzTraP2, band interpolation and Boltzmann transport (52 atoms, 18 bands, 410 irreducible k-points): 8 s on 4 vCPUs (Intel Xeon).", "Together these used 6.0 vCPU-hours."]}}